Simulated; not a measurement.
{"formula": "SrMg2Ag4", "space_group": "I4/mmm", "property": "electric field gradients and quadrupole couplings", "method": {"name": "r²SCAN", "program": "dft", "known_error": "In our tests on 74 crystals, 83 quadrupole couplings of various elements lay typically 10% from the measured ones, and within 25% four times in five, though small ones can be far off."}, "notes": ["The gradients are for atoms at rest. Vzz is the tensor's principal value of largest size. A coupling is the size of eQVzz/h, for the isotope's tabulated quadrupole moment Q (Stone, IAEA, INDC(NDS)-0833, 2021)."], "caution": "Some of these results are doubtful; see the notes after them.", "values": {"sites": {"Sr": {"Vzz_1e21_V_per_m2": -0.05, "asymmetry": 0.0, "isotope": "87Sr", "quadrupole_coupling_size_MHz": 0.358, "highest_NQR_line_MHz": 0.06}, "Mg": {"Vzz_1e21_V_per_m2": -0.04, "asymmetry": 0.0, "Vzz_axis": "along c (towards a neighbouring Mg)", "isotope": "25Mg", "quadrupole_coupling_size_MHz": 0.199, "highest_NQR_line_MHz": 0.06}, "Ag": {"Vzz_1e21_V_per_m2": 6.11, "asymmetry": 0.79}}}, "structure": {"cell": {"a": 7.226, "c": 5.704}, "sites": [["Sr", "2a", 0, 0, 0], ["Mg", "4d", 0, 0.5, 0.25], ["Ag", "8h", 0.3064, 0.3064, 0]], "relaxed_in": "r²SCAN", "starting_structure": "a calculated one from the Alexandria database"}, "ground_state": {"method": "r²SCAN", "program": "dft", "energy_above_hull_meV_per_atom": 17, "magnetic_order": "none"}, "notes_on_the_results": {"notes": ["At Mg, a coarser mesh of k-points changes the gradient by 29%.", "At Sr and Ag, a coarser mesh of k-points may change the gradient by up to a quarter, or by 0.04 × 10²¹ V/m² where it is small."]}, "run_times": {"this_property": ["r²SCAN single point with electric field gradients (7 atoms, 2,560 k-points): 10 s on 16 vCPUs (AMD EPYC).", "r²SCAN single point with electric field gradients (7 atoms, 11×11×11 k-mesh): 18 s on 4 vCPUs (AMD EPYC).", "Together these used 3.9 vCPU-minutes."]}}